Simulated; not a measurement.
{"formula": "RbSrH2F", "space_group": "P4/mmm", "property": "spin–orbit splittings at the band edges", "method": {"name": "r²SCAN with spin–orbit coupling", "program": "dft", "known_error": "In our tests on 11 semiconductors with no atom heavier than tellurium, r²SCAN's split-off energies were typically 5% under the measured ones (in Carrier and Wei, arXiv:cond-mat/0403409), while its gaps are usually too narrow, and its spin splittings have had only one test against measurement (Sakano et al., arXiv:1205.3005)."}, "notes": ["The bands, and so the gap, were made self-consistent with spin–orbit coupling, with no atom moved.", "The crystal has an inversion, which with time reversal keeps every level twofold, so no band's spins are split.", "The remaining notes are on the crystal's structure and ground state.", "The gap in r²SCAN is typically 20 to 30% too narrow, by our tests."], "structure": {"cell": {"a": 4.792, "c": 4.722}, "sites": [["Rb", "1a", 0, 0, 0], ["Sr", "1d", 0.5, 0.5, 0.5], ["H", "2e", 0, 0.5, 0.5], ["F", "1c", 0.5, 0.5, 0]], "relaxed_in": "r²SCAN", "starting_structure": "a calculated one from the Alexandria database"}, "values": {"r²SCAN_gap_without_the_coupling_eV": 3.14, "r²SCAN_gap_with_the_coupling_eV": 3.12, "valence_top_at": "M", "conduction_bottom_at": "M", "valence_spin_splitting_meV": 0, "valence_spin_splitting_coefficient_α_eV_Å": 0, "conduction_spin_splitting_meV": 0, "conduction_spin_splitting_coefficient_α_eV_Å": 0}, "ground_state": {"method": "r²SCAN", "program": "dft", "energy_above_hull_meV_per_atom": 70, "magnetic_order": "none"}, "notes_on_the_results": {"notes": ["Without the coupling, neither edge is a threefold level that lies clear of the other bands, so no split-off energy is given."]}, "run_times": {"this_property": ["r²SCAN+SOC single point with band energies (5 atoms, 5×5×5 k-mesh, with a search for the band edges over many further k-points): 3 s on 16 vCPUs (AMD EPYC)."]}}